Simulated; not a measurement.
{"molecule": "OsOF", "what": "The cross section and rate for the ionisation of fluorooxoosmium by electrons, with its polarisability, in the gas", "formula": "FOOs", "about": "Each species is calculated as one molecule in vacuum, in its lowest form found. Molecules are chosen to fill series, and some have never been made.", "series": ["The ions of MOF, in the gas", "The ions of OsOₙF, in the gas", "The ions of OsOFₙ, in the gas"], "method": {"structure": "The lowest form found of the neutral, a doublet, from starts that the learned potential OrbMol-v2 proposed. It was relaxed in ωB97X-D3(BJ), in PySCF.", "cross_section": "The binary-encounter-Bethe (BEB) model of Kim and Rudd (Phys. Rev. A 50, 3954), a formula with no fitted constant, on the binding and kinetic energies of Hartree–Fock orbitals from PySCF 2.15.1. Those are in def2-TZVP. The level with the largest share (85%) of the orbital that ωB97X-D3(BJ)'s ion lacks is moved to ωB97M-V's vertical ionisation energy, as is any that lies above that, and the others keep Hartree–Fock's energies, which are often too deep. The rates depend strongly on those levels, so they're rougher than the peak. It's the total over all the ions that a collision gives, but leaves out excitation followed by autoionisation. Orbitals of like energies are listed together. Atoms beyond Ne have that basis uncontracted, and SBKJC core potentials, after Huo and Kim (Chem. Phys. Lett. 319, 576). Ionisation from those cores is left out.", "on_G₀W₀'s_levels": "The same sum, on ωB97X-D3(BJ)'s orbitals in that basis, with their binding energies from PySCF's G₀W₀ (density-fitted, by analytic continuation), and with no level moved. Each estimates a band of the photoelectron spectrum, without spin–orbit coupling, though beyond about 20 eV a real band often breaks up into satellites. Levels that DFT puts deeper than 40 eV only keep DFT's energies, and are marked so. A level's make-up is Löwdin's, in the free atoms' orbitals. Each spin has levels of its own, which only roughly stand for the ion's multiplets.", "dipole_and_polarisability": "ωB97M-V without its VV10 term, in PySCF, with all electrons in x2c-TZVPPall and diffuse functions. The polarisability is the electronic part alone, from the dipole in small static fields."}, "checks_against_measurements": ["On 1 measured peak cross section of a transition metal's compound, BEB on Hartree–Fock's levels is off by 0.30 Å² (2.0%), but that is too few to judge. BEB on G₀W₀'s levels is off by 9.7%.", "The rates, and the cross sections away from the peak, aren't checked.", "On 23 measured first photoelectron bands of transition metals' compounds (mostly closed shells), G₀W₀ is off by a mean of 0.25 eV (2.6%) and at most 0.7 eV, which passes the limit of 5% that was set beforehand. Their deeper levels aren't checked.", "On 16 measured polarisabilities (of hydrides, halides, three metallocenes and OsO4), ωB97M-V is off by a mean of 0.31 Å³ (3.6%), which passes the limit of 6% that was set beforehand, as do its trends. It had no case like this one, so this counts as unchecked."], "doubts": ["Some of these results are doubtful; see the notes after them."], "vertical_ionisation_energy_eV": {"ωB97M-V": 9.58, "PBE0-D3(BJ)": 9.5, "r²SCAN-D4": 9.25, "B2GP-PLYP-D3(BJ)": 9.39, "CCSD(T)": 9.43}, "Hartree–Fock_orbitals_[binding_eV,kinetic_eV,electrons]": [[10.4, 32.8, 1, "moved to the ionisation energy"], [11.2, 55.8, 2], [12.2, 54.4, 2], [14.6, 55.8, 2], [15.9, 62.0, 2], [16.1, 78.1, 2], [18.2, 76.0, 4], [20.2, 77.0, 2], [34.7, 82.8, 1], [36.0, 85.6, 1], [42.8, 104.8, 2], [64.3, 56.5, 5], [66.6, 56.0, 1], [109.6, 42.7, 2], [561.4, 794.6, 2], [715.6, 1013.4, 2]], "BEB_cross_section_Å²": {"10 eV": 0.0294, "12 eV": 0.236, "15 eV": 0.838, "20 eV": 2.13, "30 eV": 4.31, "50 eV": 6.26, "70 eV": 6.9, "100 eV": 7.05, "200 eV": 6.09, "500 eV": 3.85, "1000 eV": 2.41}, "its_peak": {"eV": 92, "Å²": 7.06}, "BEB_rate_coefficient_for_Maxwellian_electrons_m³_per_s": {"kT = 2 eV": {"value": 1.4e-16, "with_the_methods'_highest_and_lowest_ionisation_energies": [1.4e-16, 1.6e-16]}, "kT = 3 eV": {"value": 1.2e-15, "with_the_methods'_highest_and_lowest_ionisation_energies": [1.2e-15, 1.3e-15]}, "kT = 5 eV": {"value": 7.9e-15, "with_the_methods'_highest_and_lowest_ionisation_energies": [7.9e-15, 8.2e-15]}, "kT = 10 eV": {"value": 4.3e-14, "with_the_methods'_highest_and_lowest_ionisation_energies": [4.3e-14, 4.4e-14]}}, "on_G₀W₀'s_levels": {"G₀W₀_levels_[binding_eV,kinetic_eV,electrons,make-up]": [[9.3, 53.7, 2, "100% Os 5d"], [9.7, 31.4, 1, "57% Os 6s, 31% Os 5d"], [10.0, 53.2, 2, "100% Os 5d"], [14.3, 80.8, 2, "54% O 2p, 36% F 2p"], [14.4, 68.2, 4, "56% O 2p, 33% F 2p"], [16.1, 69.6, 4, "60% F 2p, 24% Os 5d"], [17.7, 77.0, 2, "54% F 2p, 20% O 2p"], [30.2, 86.1, 2, "81% O 2s"], [36.7, 105.7, 2, "89% F 2s"], [57.0, 57.0, 4, "100% Os 5p", "DFT's"], [59.4, 55.9, 2, "95% Os 5p", "DFT's"], [98.4, 43.5, 2, "98% Os 5s", "DFT's"], [525.2, 793.9, 2, "100% O 1s", "DFT's"], [674.2, 1012.9, 2, "100% F 1s", "DFT's"]], "BEB_cross_section_Å²": {"10 eV": 0.0913, "12 eV": 0.654, "15 eV": 1.5, "20 eV": 3.24, "30 eV": 5.69, "50 eV": 7.79, "70 eV": 8.43, "100 eV": 8.47, "200 eV": 7.17, "500 eV": 4.47, "1000 eV": 2.78}, "its_peak": {"eV": 86, "Å²": 8.53}, "BEB_rate_coefficient_for_Maxwellian_electrons_m³_per_s": {"kT = 2 eV": 2.9e-16, "kT = 3 eV": 2.1e-15, "kT = 5 eV": 1.2e-14, "kT = 10 eV": 5.9e-14}, "agreement": "Its first level, at 9.32 eV, is 5% below ωB97M-V's vertical ionisation energy without its spin–orbit shift. Its peak is 21% above that on Hartree–Fock's levels, and its rate at kT = 3 eV is 80% above theirs."}, "in_ωB97M-V": {"dipole_moment_D": 0.09, "mean_polarisability_Å³": 5.87}, "atoms_in_ωB97X-D3(BJ)_Å": "Os 0.000 0.000 0.000; O -0.959 -1.271 -0.391; F 1.076 1.437 0.435", "notes_on_the_results": {"doubts": ["In ωB97M-V, OsOF⁺ at the neutral's structure is a mixture of spins (⟨S²⟩ is 0.47, against 0.00 for a pure singlet), and no energy is corrected for that."]}, "run_times": ["ωB97X-D3(BJ) relaxations of a neutral species, with its vibrations, and its single points in four functionals and with spin–orbit coupling, and its ions at that structure, its Hartree–Fock orbitals and its dipole in small fields, in PySCF (3 atoms): 628 s on 4 vCPUs (AMD EPYC).", "ωB97X-D3(BJ) single points of a neutral and its cation, with the neutral's Hartree–Fock orbitals and G0W0 levels, in PySCF (3 atoms): 36 s on 4 vCPUs (AMD EPYC)."]}